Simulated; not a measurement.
{"material": "amorphous SiO₂/largely crystalline HfO₂ with an oxide layer of 75% V and 25% Zr", "family": "dipole layers between amorphous silica and largely crystalline hafnia", "design": {"dopant": "Zr", "codopant": "V", "share": 75}, "added_cations_1e14_per_cm2": {"V": 5.44, "Zr": 1.81}, "method": "Learned potentials made this structure. NEP89 quenched the two films, and PET-MAD relaxed them, and then, with every mass set to 25 u, melted the middle of the stack at 5000 K, held it at 3200 K for 4.5 ps, cooled it to 1400 K in 9 ps and then to 100 K, and relaxed it. r²SCAN at 500 eV (PAW, Γ point, dipole correction) then relaxed it for up to 12 steps, towards 0.12 eV/Å. Atoms tagged 0 stayed where the potentials put them, and those tagged 2 moved as one body. The undoped stacks' and crystalline oxides' values were calculated beforehand in the DFT code, with the same PAW files. A threshold shift is the vacuum step of a blank, which is the same stack with a layer of HfO₂, less this stack's.", "check_against_measurements": "This method missed its check: for six elements, differences between mean shifts were 0.32 V off, where 0.25 was allowed and predicting no change gives 0.44. That supports a large change's direction, and not its size. The other quantities are unchecked. No measured shift was compared for V. No measured shift was compared for Zr.", "limits": "There is no silicon channel, gate metal or fixed charge, and the layer was put at the interface by hand. The potentials have no explicit long-range electrostatics. PET-MAD's energies favour large dipoles more than r²SCAN's do, so it probably exaggerates differences between layers. The slab's free faces can set its gap. The melt's height is fixed by an assumed volume for each oxide, which the added thickness mostly repeats.", "note": "This is one small glass. Its step scatters from glass to glass by 0.6 to 1.2 V, depending on the layer, so only the mean of many is a prediction. A state's shares are as the DFT code divides it among the atoms, and another division would give other shares.", "zero_of_the_shifts": "The blank only adds HfO₂ to HfO₂, which should shift nothing, yet its vacuum step lies 0.26 ± 0.05 V from that of the stack with no layer, for an unknown cause. So the zero of these shifts is unsure by about that much, and those from the blank were mostly more negative than the measured ones. This layer's mean shift is negative from the blank and positive from the stack with no layer, so the calculation doesn't show which way it moves a threshold.", "threshold_shift_of_all_cells_V": {"mean": -0.141, "standard_error": 0.065, "cells": 125, "mean_from_the_stack_with_no_layer": 0.126}, "r2SCAN": {"vacuum_step_hafnia_less_silica_eV": -2.555, "slab_gap_eV": 1.51, "highest_filled_state_shares": {"O": 0.95, "Si": 0.04, "Hf": 0.0, "Zr": 0.01, "V": 0.0}, "lowest_empty_state_shares": {"O": 0.27, "Si": 0.0, "Hf": 0.03, "Zr": 0.0, "V": 0.7}, "threshold_shift_V": 0.779, "largest_force_left_eV_per_angstrom": 0.102, "dopants": {"V": {"effective_coordination_number": 3.92, "oxygen_bond_angstrom": 1.732, "share_of_its_oxygens_on_Si": 0.23, "share_of_its_oxygens_on_Hf": 0.5}, "Zr": {"effective_coordination_number": 4.67, "oxygen_bond_angstrom": 2.03, "share_of_its_oxygens_on_Si": 0.8, "share_of_its_oxygens_on_Hf": 0.2}}, "Si_O_Si_bridges": 41, "oxygens_on_one_Si": 14, "O_O_bonds": 0}, "structure_from_the_learned_potentials": {"cell_angstrom": [10.5, 10.5, 30.0], "elements": "O O Si O Si Si Si O O O O Si O O O O O O O Si O Si O Si O Si Si O O Si O Si O O O O O Si O O Si O Si Si O O Si O O O O Si Si O O O Si O Si O O O O O O O O Si O Si Si O O O O O Hf O O Hf Hf Hf O O Hf O O O O O Hf O O Hf Hf Hf Hf O O O O O Hf O Hf O O O Hf O O O O O O O Hf Hf Hf Hf Hf O Hf Hf O O O O O O Hf O O Hf O O O Hf O O Hf O O O Zr O O V O O O O O O O Zr O O O V O O V V V O O O O O V", "tags": "101011100100100101101010100100100100001110111010000001001110011101100010112121111111211222211212121111211221211222221111112121111111211112211111111111111111111111111111111", "positions_angstrom": [[3.414, 1.45, 9.948], [4.858, 1.587, 7.518], [4.798, 6.65, 9.403], [4.294, 5.002, 6.596], [10.145, 1.19, 15.184], [2.394, 1.949, 11.145], [4.401, 9.644, 14.488], [9.667, 4.363, 6.001], [8.791, 8.791, 8.144], [2.949, 1.42, 12.574], [9.619, 6.216, 7.664], [8.195, 3.984, 6.622], [3.872, 5.533, 10.109], [8.882, 0.385, 5.05], [7.023, 5.058, 6.265], [9.248, 2.625, 10.486], [2.601, 3.229, 5.785], [0.974, 1.374, 14.292], [6.807, 3.58, 10.277], [2.325, 1.642, 5.886], [3.05, 5.787, 12.591], [7.65, 1.052, 5.895], [6.044, 6.882, 13.004], [9.894, 7.629, 8.4], [2.332, 3.588, 11.18], [5.708, 5.776, 6.853], [1.197, 8.036, 6.125], [6.877, 9.263, 12.059], [0.794, 8.129, 7.722], [0.125, 5.529, 6.57], [5.296, 7.662, 10.556], [8.999, 10.402, 8.15], [2.305, 1.253, 7.489], [3.722, 8.903, 13.191], [0.942, 1.291, 5.143], [7.701, 0.554, 7.447], [5.988, 5.991, 8.441], [3.509, 1.893, 8.396], [6.452, 1.839, 12.323], [7.697, 7.054, 10.976], [3.478, 4.709, 11.448], [0.524, 9.231, 5.272], [6.458, 7.794, 11.672], [2.607, 1.539, 14.153], [7.235, 9.537, 16.925], [8.339, 3.732, 8.218], [9.826, 1.179, 10.86], [3.242, 3.494, 8.405], [4.696, 9.592, 6.962], [5.389, 7.23, 6.192], [7.774, 2.646, 5.842], [4.857, 0.524, 6.26], [4.173, 8.086, 6.869], [9.122, 5.066, 10.328], [3.883, 7.493, 8.363], [3.593, 0.827, 5.277], [8.358, 3.757, 9.819], [5.861, 10.246, 14.41], [9.191, 6.509, 10.98], [1.544, 5.079, 7.23], [6.196, 0.616, 5.362], [4.768, 3.866, 11.941], [0.943, 1.317, 10.872], [10.106, 7.414, 9.997], [0.556, 6.672, 5.504], [9.336, 0.242, 9.647], [7.119, 6.829, 16.598], [10.387, 0.167, 5.63], [2.803, 8.039, 6.008], [2.924, 4.26, 7.0], [6.265, 3.317, 11.777], [10.269, 0.291, 7.24], [4.922, 2.773, 21.669], [8.396, 0.98, 22.1], [5.969, 4.516, 23.127], [5.148, 7.724, 18.842], [1.694, 6.262, 24.104], [4.875, 6.266, 21.685], [4.564, 2.72, 17.376], [1.628, 6.49, 20.275], [6.294, 6.088, 18.559], [3.626, 1.024, 18.254], [7.273, 9.609, 20.448], [8.378, 8.02, 22.134], [9.379, 1.013, 23.881], [7.501, 2.725, 20.456], [9.891, 2.652, 15.923], [5.967, 1.015, 23.134], [8.165, 2.763, 24.228], [3.023, 8.014, 24.065], [6.857, 6.268, 22.508], [3.142, 2.937, 14.757], [10.067, 6.14, 19.969], [1.694, 9.759, 24.107], [3.942, 8.019, 22.2], [6.857, 2.764, 22.509], [1.705, 2.693, 20.232], [8.163, 6.258, 24.224], [2.497, 4.587, 20.41], [0.447, 8.122, 20.919], [8.615, 1.976, 18.27], [10.204, 3.199, 20.087], [9.381, 4.514, 23.869], [1.885, 6.522, 18.162], [6.337, 2.87, 18.568], [3.019, 1.011, 24.055], [10.442, 2.755, 23.165], [7.376, 6.231, 20.498], [6.857, 9.765, 22.512], [8.365, 4.501, 22.147], [2.415, 6.318, 22.234], [8.162, 9.759, 24.234], [10.441, 6.261, 23.168], [10.441, 9.759, 23.177], [5.966, 8.015, 23.136], [0.654, 4.508, 24.941], [3.918, 4.514, 22.177], [3.997, 1.015, 22.244], [6.162, 9.475, 18.694], [8.797, 4.653, 20.172], [3.957, 4.227, 16.029], [7.281, 3.14, 16.511], [9.379, 8.014, 23.877], [8.991, 8.118, 20.201], [3.021, 4.515, 24.053], [4.682, 5.809, 17.307], [3.156, 0.966, 20.281], [2.465, 9.805, 22.261], [2.013, 4.093, 16.91], [5.515, 4.414, 19.38], [3.657, 7.591, 17.244], [4.918, 9.759, 21.674], [0.654, 1.014, 24.95], [9.199, 1.32, 20.238], [4.265, 9.681, 17.715], [9.763, 9.957, 19.672], [0.591, 1.094, 20.986], [1.693, 2.76, 24.102], [0.653, 8.008, 24.949], [5.649, 0.983, 18.976], [1.409, 9.797, 20.478], [1.974, 2.133, 18.396], [2.887, 8.084, 20.336], [2.498, 2.728, 22.237], [2.915, 7.235, 13.908], [9.719, 6.474, 12.524], [0.949, 7.812, 13.844], [1.097, 5.43, 16.88], [10.144, 4.768, 17.468], [0.093, 0.173, 16.415], [7.223, 4.302, 12.686], [3.331, 0.316, 14.986], [7.852, 4.537, 18.391], [4.311, 8.25, 15.443], [8.156, 5.768, 14.56], [7.408, 0.332, 13.159], [9.176, 0.595, 12.174], [1.755, 9.919, 18.476], [5.504, 4.79, 14.862], [10.034, 6.935, 14.2], [2.815, 6.102, 15.671], [9.953, 8.17, 17.592], [6.722, 5.473, 13.852], [0.718, 9.303, 17.213], [8.812, 3.262, 17.12], [7.741, 7.832, 18.623], [0.236, 5.788, 15.234], [9.064, 8.087, 15.149], [1.846, 8.503, 16.313], [8.736, 0.688, 14.692], [8.156, 8.115, 16.751]]}, "structure_after_r2SCAN": {"cell_angstrom": [10.5, 10.5, 30.0], "elements": "O O Si O Si Si Si O O O O Si O O O O O O O Si O Si O Si O Si Si O O Si O Si O O O O O Si O O Si O Si Si O O Si O O O O Si Si O O O Si O Si O O O O O O O O Si O Si Si O O O O O Hf O O Hf Hf Hf O O Hf O O O O O Hf O O Hf Hf Hf Hf O O O O O Hf O Hf O O O Hf O O O O O O O Hf Hf Hf Hf Hf O Hf Hf O O O O O O Hf O O Hf O O O Hf O O Hf O O O Zr O O V O O O O O O O Zr O O O V O O V V V O O O O O V", "tags": "101011100100100101101010100100100100001110111010000001001110011101100010112121111111211222211212121111211221211222221111112121111111211112211111111111111111111111111111111", "positions_angstrom": [[3.422, 1.471, 9.958], [4.858, 1.587, 7.518], [4.817, 6.67, 9.397], [4.294, 5.002, 6.596], [10.187, 1.34, 15.189], [2.416, 1.995, 11.15], [4.451, 9.751, 14.5], [9.667, 4.363, 6.001], [8.791, 8.791, 8.144], [2.988, 1.503, 12.59], [9.619, 6.216, 7.664], [8.195, 3.984, 6.622], [3.9, 5.566, 10.129], [8.882, 0.385, 5.05], [7.023, 5.058, 6.265], [9.235, 2.632, 10.491], [2.601, 3.229, 5.785], [1.02, 1.509, 14.303], [6.831, 3.667, 10.31], [2.325, 1.642, 5.886], [3.075, 5.836, 12.615], [7.65, 1.052, 5.895], [6.046, 6.945, 13.007], [9.894, 7.629, 8.4], [2.363, 3.635, 11.195], [5.708, 5.776, 6.853], [1.197, 8.036, 6.125], [6.866, 9.324, 12.078], [0.794, 8.129, 7.722], [0.125, 5.529, 6.57], [5.352, 7.689, 10.532], [8.999, 10.402, 8.15], [2.305, 1.253, 7.489], [3.795, 8.995, 13.198], [0.942, 1.291, 5.143], [7.701, 0.554, 7.447], [5.988, 5.991, 8.441], [3.509, 1.893, 8.396], [6.481, 1.896, 12.325], [7.757, 7.099, 11.049], [3.505, 4.758, 11.467], [0.524, 9.231, 5.272], [6.486, 7.848, 11.669], [2.65, 1.646, 14.164], [7.301, 9.695, 16.943], [8.339, 3.732, 8.218], [9.846, 1.195, 10.851], [3.242, 3.494, 8.405], [4.696, 9.592, 6.962], [5.389, 7.23, 6.192], [7.774, 2.646, 5.842], [4.857, 0.524, 6.26], [4.173, 8.086, 6.869], [9.149, 5.085, 10.359], [3.883, 7.493, 8.363], [3.593, 0.827, 5.277], [8.378, 3.786, 9.818], [5.912, 10.347, 14.447], [9.242, 6.536, 10.999], [1.544, 5.079, 7.23], [6.196, 0.616, 5.362], [4.8, 3.933, 11.987], [0.959, 1.368, 10.901], [10.134, 7.431, 9.996], [0.556, 6.672, 5.504], [9.366, 0.25, 9.643], [7.197, 6.974, 16.626], [10.387, 0.167, 5.63], [2.803, 8.039, 6.008], [2.924, 4.26, 7.0], [6.297, 3.387, 11.807], [10.269, 0.291, 7.24], [4.942, 2.958, 21.726], [8.412, 1.151, 22.148], [5.977, 4.697, 23.18], [5.19, 7.879, 18.858], [1.702, 6.443, 24.157], [4.889, 6.447, 21.742], [4.652, 2.866, 17.394], [1.653, 6.662, 20.32], [6.343, 6.247, 18.565], [3.704, 1.192, 18.304], [7.257, 9.727, 20.501], [8.392, 8.195, 22.195], [9.387, 1.194, 23.934], [7.545, 2.907, 20.508], [9.975, 2.804, 15.944], [5.975, 1.196, 23.187], [8.173, 2.944, 24.281], [3.032, 8.195, 24.118], [6.865, 6.449, 22.562], [3.194, 3.033, 14.803], [10.104, 6.307, 20.007], [1.702, 9.94, 24.16], [3.951, 8.202, 22.259], [6.865, 2.946, 22.562], [1.755, 2.876, 20.27], [8.171, 6.439, 24.277], [2.548, 4.769, 20.459], [0.461, 8.286, 20.982], [8.726, 2.183, 18.323], [10.265, 3.409, 20.169], [9.389, 4.695, 23.922], [1.918, 6.68, 18.191], [6.427, 3.033, 18.575], [3.028, 1.192, 24.108], [10.45, 2.937, 23.218], [7.407, 6.417, 20.549], [6.865, 9.946, 22.565], [8.37, 4.685, 22.207], [2.422, 6.492, 22.292], [8.171, 9.94, 24.287], [10.45, 6.442, 23.221], [10.449, 9.94, 23.23], [5.974, 8.196, 23.188], [0.662, 4.69, 24.994], [3.926, 4.696, 22.236], [4.009, 1.199, 22.301], [6.216, 9.626, 18.708], [8.823, 4.831, 20.229], [4.006, 4.347, 16.053], [7.378, 3.344, 16.547], [9.387, 8.195, 23.93], [8.999, 8.277, 20.254], [3.03, 4.696, 24.106], [4.728, 5.961, 17.324], [3.209, 1.143, 20.334], [2.474, 9.982, 22.318], [2.094, 4.255, 17.004], [5.581, 4.561, 19.383], [3.704, 7.742, 17.273], [4.924, 9.94, 21.752], [0.662, 1.195, 25.004], [9.253, 1.518, 20.302], [4.302, 9.84, 17.757], [9.763, 10.136, 19.777], [0.636, 1.282, 21.032], [1.701, 2.942, 24.155], [0.661, 8.189, 25.002], [5.731, 1.14, 19.002], [1.414, 9.963, 20.536], [2.045, 2.293, 18.445], [2.901, 8.255, 20.386], [2.513, 2.917, 22.295], [2.992, 7.326, 13.889], [9.818, 6.528, 12.533], [1.031, 7.908, 13.867], [1.182, 5.59, 16.885], [10.191, 4.927, 17.447], [0.122, 0.312, 16.417], [7.248, 4.349, 12.753], [3.373, 0.416, 14.984], [7.916, 4.726, 18.442], [4.349, 8.37, 15.469], [8.2, 5.918, 14.552], [7.453, 0.402, 13.158], [9.21, 0.59, 12.169], [1.75, 10.072, 18.531], [5.555, 4.926, 14.918], [10.099, 7.042, 14.203], [2.834, 6.225, 15.689], [9.976, 8.349, 17.638], [6.765, 5.572, 13.871], [0.758, 9.461, 17.24], [8.922, 3.451, 17.141], [7.783, 8.0, 18.65], [0.285, 5.895, 15.239], [9.147, 8.214, 15.166], [1.893, 8.652, 16.361], [8.767, 0.871, 14.695], [8.225, 8.272, 16.762]]}, "run_times": ["melt and quench of 2 cells with the learned potential PET-MAD, 64 runs (171 atoms): 2,370 to 6,006 s each on 4 vCPUs (AMD EPYC, Intel Xeon).", "r²SCAN relaxation, 128 runs (171 atoms): 114 to 1,258 s each on 16 vCPUs (AMD EPYC, Intel Xeon).", "HSE06 single point, 3 runs (171 atoms): 1,173 to 1,382 s each on 16 vCPUs (Intel Xeon)."]}